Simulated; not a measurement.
{"property": "core-level binding energies and their shifts (XPS)", "surface": "amorphous SiO₂ with 4.1 OH per nm²", "species": "XeF2 (xenon difluoride), after a reaction on the surface. It is split into FXe (bonded to the surface's O) and F (bonded to the surface's Si). Within the adsorbate 1 Xe–F bond opened. Within the slab 1 Si–O bond opened.", "structure_from": "r²SCAN+rVV10 in our DFT code relaxed it, after a search with a learned potential. That search was for the whole adsorbate and met this product on the way, so other products may lie lower, and the barrier to it wasn't calculated. In that functional it lies at -1.10 eV from the clean slab and the free adsorbate.", "series": ["Core levels of the products of the adsorption of fluorinating gases on amorphous SiO₂ with 4.1 OH per nm², changing the gas", "Core levels of the products of the adsorption of XeF2 on hydroxylated amorphous oxides, changing the oxide", "Core levels of the products of the adsorption of XeF2 on hydroxylated SiO₂, changing its form and face", "Core levels of the products of the adsorption of XeF2 on the metals, nitrides and oxides that meet in selective deposition, changing the surface", "Core levels of the products of the adsorption of XeF2 on amorphous SiO₂, changing how the surface is ended"], "slab": "The slab was cut from a glass that the learned potential PET-MAD-S 1.6 quenched from the melt, and that r²SCAN+rVV10 relaxed to zero stress. Its lower part is held, and the cut bonds there are capped with H or OH. That potential chose which silanols to condense, and annealed the top, and r²SCAN+rVV10 then chose among several forms. Here its cell has 60 O, 29 Si, 12 H, Xe and 2 F in all, on 1.45 nm², which makes 0.69 of the added species per nm². This is one patch of 1.5 nm² of one glass, whose sites differ from each other and from other patches'. It has strained small rings, and hollows about 5 Å deep. The clean face is metastable, as a rearranged form of a slab of 101 atoms lies about 1.6 eV lower in r²SCAN+rVV10.", "definition": "A binding energy is the energy that takes one electron out of that atom's core shell, with the other electrons relaxed and the nuclei held, as in the main line of an X-ray photoelectron spectrum (XPS). It counts from the clean face's vacuum level, with the substrate's own lines held where they are on the clean face, as spectra are aligned in practice. A measured spectrum counts from the sample's Fermi level, and so lies several eV lower, so it's the distances between the lines here, the substrate's included, that compare with one. A shift is this line less the other, so that a positive one is a higher binding energy. Its initial-state part is the change in the depth of the shell's Kohn–Sham level without a hole, and its final-state part is the rest, which is negative where the hole is better screened. Satellites, multiplets and vibrations are left out.", "method": "Plane-wave PAW DFT in VASP 6.6.1, in r²SCAN, HSE06 and PBEsol, all on that one structure, with a cutoff of 450 eV, real-space projectors, Gaussian smearing of 0.05 eV, the Γ point, and the Coulomb kernel cut off across the vacuum. The PAW files are O, Si_GW, H, Xe_GW and F. Each energy is the difference of two self-consistent total energies, with and without the hole (ΔSCF). The hole is spherical and has no spin, and the rest of the core is frozen. The runs have no spin. The electron leaves the slab. Our own classical correction turns the thin slab, with a hole in every cell, into a thick solid with one hole. It treats the hole as a charge in a layered dielectric (after Komsa and Pasquarello, Phys. Rev. Lett. 110, 095505, 2013), whose permittivity is the slab's own answer to a field in r²SCAN. With a hole the bands' fillings are held, with few or no empty bands, so VASP's warnings of too few bands and of their order are expected. The energy is minimised until a step gains under 3 meV, or for at most 16 steps (twice, if those still gain over 30), in PBEsol from the ground state's orbitals, and then in each other functional from the last one's. That aims at the state which grows out of the ground state, though where the hole pulls an empty level down, electrons can drift into it. Charges are Bader's, from critic2, and count the hole's own. They're only a rough guide to a shift, since a hole makes its atom's basin swell, and the border between two atoms of one element moves easily. So a species' gain of Bader electrons overstates what the hole draws from the slab, most of all where its atom is bonded to the surface. A bond here is a distance within about 0.4 Å of the sum of two covalent radii.", "scale": "The calculation gives only differences, so each functional is made to match one measured line of each element, which no shift depends on: Xe 3d5/2 at 676.7 eV in Xe gas (as given by Schippers et al., 2014); F 1s at 694.31 eV in HF gas (as given by Beach, 1985); Si 2p3/2 at 107.1 eV in SiH4 gas (our estimate from the 107.3 eV that Ozaki et al., 2016 give for Si 2p, which we take for the doublet's centre); O 1s at 539.9 eV in H2O gas (as given by Ozaki et al., 2016).", "known_errors": "Our lab check was on OH, water and small molecules on oxides, half of them on TiO₂. r²SCAN missed 14 measured shifts between two lines of one element in one sample by 0.30 eV on average, or 11% of their mean size (HSE06 by 0.31 eV and PBEsol by 0.29 eV), and by 1.1 at most, and had the right sign in 14 of the 14 of 0.2 eV or more. It missed 4 distances between lines of unlike elements by 0.34 eV on average, or 0.16% (HSE06 by 0.26 eV and PBEsol by 0.53 eV), and by 0.5 at most. That met our own marks. It had no case like this one, with such a species on this sort of substrate, so these values' errors may be larger. On the molecules by which we chose the PAW files, r²SCAN's shifts differed on average from those of all-electron PySCF, whose whole core relaxes, by 0.04 eV for Xe (1%; 2 molecules; 0.05 eV in the final-state part alone), 0.03 eV for F (3%; 8 molecules; 0.01 eV in the final-state part alone), 0.18 eV for Si (7%; 6 molecules; 0.11 eV in the final-state part alone) and 0.03 eV for O (2%; 8 molecules; 0.05 eV in the final-state part alone). In tests on a few insulators and semiconductors, a line moved by 0.03 eV on average and 0.16 at most with the holes twice as far apart, at the same coverage (21 holes, in PBEsol); by 0.03 eV on average and 0.10 at most with a thicker slab (9 holes, in PBEsol); by 0.01 eV on average and 0.08 at most with a finer k-mesh (15 holes, in PBEsol); by 0.03 eV on average and 0.13 at most with a cutoff of 600 eV and exact projectors (9 holes, in r²SCAN). Between our thin slabs of one compound, the distance of the substrate's own lines from each other varies by up to about 0.4 eV (0.7 in SrTiO₃). No shift of a surface species from a free molecule was checked against measurements, and such a one also has the error of the face's vacuum level. The lines are for this coverage, and include the field of the species in the other cells. In three PBEsol tests outside metals, a quarter of the coverage moved a line by 0.14 to 0.37 eV, or 14 to 27% of the species' change to the vacuum level. A line also depends on its structure: bonds 0.02 Å shorter moved one molecule's Hf 4f by 0.22 eV.", "substrate": {"about": "Its own lines are of a hole on one atom near the clean slab's middle, which is only 5 Å under its outermost atoms, moved by their initial-state shifts to the mean of that element's atoms there.", "binding_energy_eV": {"Si 2p3/2": {"r²SCAN": 108.86, "HSE06": 108.91, "PBEsol": 108.59}, "O 1s": {"r²SCAN": 538.2, "HSE06": 538.17, "PBEsol": 538.16}}, "standard_deviation_of_those_atoms'_levels_in_r²SCAN_eV": {"Si": 0.18, "O": 0.16}, "electronic_permittivity_in_the_slab's_middle_in_r²SCAN": 2.3, "change_of_the_vacuum_level_from_the_clean_face's_in_r²SCAN_eV": 0.17}, "lines": [{"line": "Xe 3d5/2", "atom": "Xe1", "which_is": "Xe in FXe, bonded to F, and to O of the surface", "atoms_like_it_with_itself": 1, "bond_lengths_ang": {"F": [2.0], "surface O": [2.1]}, "height_over_the_clean_face's_outermost_heavy_atom_ang": 1.3, "rerun": "So r²SCAN and HSE06 were run again from r²SCAN's own ground state, which stops sooner, with less of that transfer, and those are the values here. Where a transfer is real, the first value may be the better one. PBEsol's correction for the images takes the new dipole too. At first r²SCAN gave 678.15 eV.", "doubt": "Its energy was slow to settle, probably as electrons drifted into a level that the hole pulls down. So every functional's value may include some or all of that transfer, and a measured line may be split, or lie higher. ", "binding_energy_eV": {"r²SCAN": 678.25, "HSE06": 678.51, "PBEsol": 678.06}, "shifts": [{"from": "free XeF2's Xe bonded to 2 F", "eV": {"r²SCAN": -1.36, "HSE06": -1.32, "PBEsol": -1.42}, "initial-state_part_in_r²SCAN_eV": -0.08, "final-state_part_in_r²SCAN_eV": -1.28}], "in_r²SCAN": {"bader_charge_without_and_with_the_hole_e": [1.12, 1.51], "species'_gain_of_bader_electrons_with_the_hole": 0.43, "correction_for_the_hole's_images_already_included_eV": 2.43}}, {"line": "F 1s", "atom": "F2", "which_is": "F, bonded to Si of the surface", "atoms_like_it_with_itself": 1, "bond_lengths_ang": {"surface Si": [1.6]}, "hydrogen_bonds": ["accepted from O, 1.81 Å from the H"], "height_over_the_clean_face's_outermost_heavy_atom_ang": -0.7, "binding_energy_eV": {"r²SCAN": 693.06, "HSE06": 693.01, "PBEsol": 692.98}, "shifts": [{"from": "free XeF2's F bonded to Xe", "eV": {"r²SCAN": 1.72, "HSE06": 1.79, "PBEsol": 1.52}, "initial-state_part_in_r²SCAN_eV": 1.38, "final-state_part_in_r²SCAN_eV": 0.34}], "in_r²SCAN": {"bader_charge_without_and_with_the_hole_e": [-0.85, -0.03], "species'_gain_of_bader_electrons_with_the_hole": 0.14, "correction_for_the_hole's_images_already_included_eV": 2.27}}, {"line": "F 1s", "atom": "F3", "which_is": "F in FXe, bonded to Xe", "atoms_like_it_with_itself": 1, "bond_lengths_ang": {"Xe": [2.0]}, "height_over_the_clean_face's_outermost_heavy_atom_ang": 3.3, "doubt": "Its energy was slow to settle, probably as electrons drifted into a level that the hole pulls down. So every functional's value may include some or all of that transfer, and a measured line may be split, or lie higher. ", "binding_energy_eV": {"r²SCAN": 690.01, "HSE06": 689.93, "PBEsol": 690.1}, "shifts": [{"from": "free XeF2's F bonded to Xe", "eV": {"r²SCAN": -1.33, "HSE06": -1.29, "PBEsol": -1.37}, "initial-state_part_in_r²SCAN_eV": -0.15, "final-state_part_in_r²SCAN_eV": -1.18}], "in_r²SCAN": {"bader_charge_without_and_with_the_hole_e": [-0.59, 0.04], "species'_gain_of_bader_electrons_with_the_hole": 0.39, "correction_for_the_hole's_images_already_included_eV": 2.55}}, {"line": "Si 2p3/2", "atom": "Si4", "which_is": "surface Si bonded to 3 O, and to F of the species", "atoms_like_it_with_itself": 1, "bond_lengths_ang": {"O": [1.6, 1.61, 1.62], "species F": [1.6]}, "height_over_the_clean_face's_outermost_heavy_atom_ang": -1.7, "binding_energy_eV": {"r²SCAN": 109.47, "HSE06": 109.54, "PBEsol": 109.2}, "shifts": [{"from": "the substrate's own line", "eV": {"r²SCAN": 0.61, "HSE06": 0.63, "PBEsol": 0.61}, "initial-state_part_in_r²SCAN_eV": 0.27, "final-state_part_in_r²SCAN_eV": 0.34}], "in_r²SCAN": {"bader_charge_without_and_with_the_hole_e": [3.23, 3.51], "correction_for_the_hole's_images_already_included_eV": 2.2}}, {"line": "O 1s", "atom": "O5", "which_is": "surface O bonded to Si, and to Xe of the species", "atoms_like_it_with_itself": 1, "bond_lengths_ang": {"Si": [1.64], "species Xe": [2.1]}, "hydrogen_bonds": ["accepted from O, 1.77 Å from the H"], "height_over_the_clean_face's_outermost_heavy_atom_ang": -0.7, "binding_energy_eV": {"r²SCAN": 537.31, "HSE06": 537.26, "PBEsol": 537.42}, "shifts": [{"from": "the substrate's own line", "eV": {"r²SCAN": -0.89, "HSE06": -0.91, "PBEsol": -0.74}, "initial-state_part_in_r²SCAN_eV": 0.03, "final-state_part_in_r²SCAN_eV": -0.92}], "in_r²SCAN": {"bader_charge_without_and_with_the_hole_e": [-1.3, -0.81], "correction_for_the_hole's_images_already_included_eV": 2.4}}], "agreement_of_the_functionals": {"shifts_whose_sign_they_agree_on": 5, "shifts_whose_sign_they_disagree_on": 0, "their_mean_span": "0.13 eV, or 11% of the shifts' mean size"}, "clean_face's_top_atoms'_binding_energies_in_r²SCAN_eV": ["O bonded to H and Si, 0.0 Å deep: 537.80", "O bonded to H and Si, 0.4 Å deep: 538.92", "Si bonded to 4 O, 1.7 Å deep: 108.88", "O bonded to 2 Si, 2.8 Å deep: 538.15"], "structure": {"about": "In Å, with z along the outward normal. The atoms with lines are numbered, and the rest of the species and the slab's nearest atoms follow.", "cell_ang": [[12.048, 0.0, 0.0], [-0.184, 12.041, 0.0], [0.0, 0.0, 24.0]], "atoms": ["Xe1 0.00 0.00 0.00", "F2 1.15 -2.20 -2.01", "F3 0.31 -0.28 1.96", "Si4 2.38 -2.06 -3.02", "O5 -0.24 0.31 -2.07", "O 2.04 -0.88 -4.05", "O 3.69 -1.60 -2.20", "O 2.48 -3.56 -3.63", "Si -1.74 0.13 -2.72", "H -0.15 2.07 -2.05", "H -0.17 -3.40 -2.33", "H 4.10 -2.21 -1.58", "O -1.64 0.70 -4.24", "O -0.54 2.93 -1.82", "O -2.14 -1.43 -2.72", "O -2.86 0.92 -1.87", "O -1.00 -3.84 -2.54", "H -2.65 1.85 -1.70", "Si 3.44 -4.01 -4.87", "O 4.19 -2.62 -5.22", "Si 1.97 -0.15 -5.49", "Si -0.87 0.16 -5.55"]}, "run_times": ["the ground state of a slab in VASP, in PBEsol and then r²SCAN and then HSE06, with its answer to a field (104 atoms): 930 s on 16 vCPUs (AMD EPYC).", "a core hole of a slab in VASP, in PBEsol and then r²SCAN and then HSE06, 5 runs (104 atoms): 455 to 935 s each on 16 vCPUs (AMD EPYC, Intel Xeon).", "a core hole of a slab in VASP, in r²SCAN and then HSE06 (104 atoms): 725 s on 16 vCPUs (AMD EPYC)."]}